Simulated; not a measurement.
{"formula": "EuZnGeS4", "space_group": "Fddd", "property": "band gap", "method": {"name": "HSE06, without phonons or spin–orbit coupling", "program": "our DFT code", "known_error": "In our tests on three rock-salt chalcogenides of divalent europium, HSE06's gap was 1 to 1.5 eV narrower than the measured one, and we have no test on its other compounds."}, "notes": ["The least direct gap is taken within one spin.", "With divalent europium this gap depends on the code: VASP's is usually about 0.3 eV narrower than our DFT code's.", "HSE06 with spin–orbit coupling isn't set up here for magnets.", "The remaining notes are on the crystal's structure and ground state.", "r²SCAN can make the volume of a compound of divalent Eu 5% too small.", "r²SCAN can choose the wrong magnetic order in a metal."], "caution": "The crystal's structure or ground state is in some doubt; see the notes after the results.", "structure": {"origin_choice": 2, "cell": {"a": 12.191, "b": 20.428, "c": 20.531}, "sites": [["Eu", "8a", 0.125, 0.125, 0.125], ["Eu", "8b", 0.125, 0.125, 0.625], ["Eu", "16g", 0.125, 0.125, 0.3695], ["Zn", "32h", 0.0873, 0.2958, 0.2467], ["Ge", "32h", 0.1304, 0.2598, 0.7526], ["S", "32h", 0.0086, -0.0012, 0.9115], ["S", "32h", 0.0053, 0.2505, 0.6684], ["S", "32h", 0.0094, 0.344, 0.4998], ["S", "32h", 0.0176, 0.0795, 0.751]], "relaxed_in": "r²SCAN", "starting_structure": "a measured one from the Crystallography Open Database"}, "values": {"band_gap_eV": 0.74, "gap_type": "between opposite spins", "valence_top_at": "Γ", "conduction_bottom_at": "Γ", "least_direct_gap_eV": 0.8, "least_direct_gap_at": "Γ", "band_gap_with_spin_orbit_eV": null}, "measured": ["Measured on ZnEuGeS4 (orthorhombic, Fdd2): band gap 2.26 eV (single crystal)."], "ground_state": {"method": "r²SCAN", "program": "our DFT code", "energy_above_hull_meV_per_atom": 46, "band_gap_eV": 0.0, "magnetic_order": "ferrimagnetic", "kind_of_order_is_decided_in_this_method": false}, "notes_on_the_results": {"notes": ["The valence top is in the minority spin, and the conduction bottom in the other.", "The structure was relaxed as a metal's, since r²SCAN leaves it no gap.", "The remaining notes are on the crystal's structure and ground state.", "The magnetic order is undecided, since the lowest states are too close to rank with confidence.", "r²SCAN puts europium's filled 4f states too high, which often closes a gap, and then makes its magnetic order unreliable. In that functional the crystal's electrons nearly fill whole bands, so the real one may well be a semiconductor."]}, "run_times": {"this_property": ["Our DFT code, HSE06 single point with band energies, 2 runs (56 atoms, 4 k-points, spin-polarised): 2.3 min (bands at 2 k-points) and 2.6 min (bands at 3 k-points) on 32 vCPUs (AMD EPYC).", "Our DFT code, PBEsol+U single point (56 atoms, 3 k-points, spin-polarised): 24 s on 4 vCPUs (AMD EPYC).", "Our DFT code, HSE06 single point (56 atoms, 4 k-points, spin-polarised): 15 min on 32 vCPUs (Intel Xeon).", "Together these used 11 vCPU-hours."]}}